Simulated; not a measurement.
{"formula": "Cs3CaCd2F9", "space_group": "P-3m1", "property": "Bader charges", "method": {"name": "r²SCAN, with Bader's analysis of the density", "program": "our DFT code", "known_error": "In our tests on over 100 crystals, our DFT code's and VASP's mean charges of an element differed by 0.01 e in the median, and by about 0.3 e at most, in perchlorates, where our DFT code's match a calculation with all the electrons."}, "notes": ["A Bader charge is not an oxidation state: in a salt it's usually smaller, and in an alloy it also counts how the atoms share the space.", "Our own script averages the atoms' charges, and gives any maximum of the density on a bond between two like atoms of a non-metal or metalloid to those atoms.", "The remaining notes are on the crystal's structure and ground state.", "The gap of a halide in r²SCAN is typically 25 to 35% too narrow, by our tests."], "structure": {"cell": {"a": 6.349, "c": 7.777}, "sites": [["Cs", "1a", 0, 0, 0], ["Cs", "2d", "1/3", "2/3", 0.33], ["Ca", "1b", 0, 0, 0.5], ["Cd", "2d", "1/3", "2/3", 0.833], ["F", "3e", 0.5, 0, 0], ["F", "6i", 0.1671, 0.8329, 0.6674]], "relaxed_in": "r²SCAN", "starting_structure": "a calculated one from the Alexandria database"}, "values": {"mean_charges_e": {"Cs": 0.91, "Ca": 1.67, "Cd": 1.49, "F": -0.82}, "mean_basin_volumes_Å3": {"Cs": 31.9, "Ca": 11.4, "Cd": 14.0, "F": 15.1}}, "ground_state": {"method": "r²SCAN", "program": "our DFT code", "energy_above_hull_meV_per_atom": 0, "magnetic_order": "none"}, "run_times": {"this_property": ["Our DFT code, r²SCAN single point with Bader charges (15 atoms, 144 k-points): 30 s on 4 vCPUs (Intel Xeon)."]}}